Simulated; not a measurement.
{"formula": "C4H4Cl6Ga2N2", "space_group": "P2_1/c", "property": "refractive index and optical absorption", "method": {"name": "r²SCAN+rVV10 by independent particles, moved to HSE06's gap, without excitons, local fields, phonons or spin–orbit coupling", "program": "dft", "known_error": "In our tests on three crystals of molecules or rare-gas atoms the refractive index was 6 to 9% too high, partly because their relaxed cells are denser than the measured ones."}, "notes": ["The onsets rest on HSE06's gap, which is too narrow in such crystals, and leave out excitons, which lower a real edge and so take back much of that error, or reverse it. In our two tests, that gap lay 0.3 and 0.4 eV above the measured edge of absorption.", "The remaining notes are on the crystal's structure and ground state.", "In a crystal of molecules, the gap in r²SCAN+rVV10 was typically 35 to 45% narrower than by G₀W₀ in our tests."], "structure": {"cell": {"a": 6.642, "b": 15.238, "c": 7.24, "beta": 118.69}, "sites": [["Ga", "4e", 0.247, 0.1295, 0.2817], ["C", "4e", 0.0594, 0.0834, 0.5646], ["C", "4e", 0.0463, 0.5313, 0.8507], ["N", "4e", 0.1037, 0.0515, 0.416], ["H", "4e", 0.1082, 0.1506, 0.6154], ["H", "4e", 0.0871, 0.5563, 0.7326], ["Cl", "4e", 0.0548, 0.6852, 0.4761], ["Cl", "4e", 0.4166, 0.036, 0.1787], ["Cl", "4e", 0.4645, 0.2157, 0.5308]], "relaxed_in": "r²SCAN+rVV10", "starting_structure": "a measured one from the Crystallography Open Database"}, "values": {"refractive_index_at_long_wavelengths": 1.7, "electronic_permittivity": 2.9, "refractive_index_at_589_nm": 1.73, "refractive_index_at_589_nm_by_polarisation": {"nearly perpendicular to the bc plane": 1.67, "at 5° from c": 1.76, "along b": 1.77}, "birefringence_at_long_wavelengths": 0.085, "birefringence_at_589_nm": 0.097, "abbe_number": 31, "onset_of_direct_absorption_at_1_per_μm_eV": 4.12, "onset_above_band_gap_eV": 0.07, "onset_of_direct_absorption_at_10_per_μm_eV": 4.43, "direct_absorption_at_589_nm_per_μm": 0, "efficiency_of_an_ideal_solar_cell_0.5_μm_thick_by_direct_absorption_percent": 0.0}, "ground_state": {"method": "r²SCAN+rVV10", "program": "dft", "energy_above_hull_meV_per_atom": 150, "magnetic_order": "none"}, "notes_on_the_results": {"notes": ["Every transition is moved up by 1.04 eV, which makes the least direct gap 4.09 eV, as in HSE06. The band gap in HSE06 is 4.05 eV, and without phonons nothing is absorbed between the two.", "The transition across r²SCAN+rVV10's least direct gap, at Γ, is forbidden or nearly so: its Kane energy 2|p|²/m is under 0.01 eV. The first transition at that point whose mean Kane energy is 1 eV or more lies 2.35 eV higher.", "The polarisations' onsets lie close together: their spread, from where one reaches 1 per μm to where all do, is 0.05 eV.", "Up to 11 eV, the mean ε₂, smoothed by 0.1 eV, has 6 peaks, of which the lowest in energy and the most prominent are 0.84 at 4.5 eV, 1.9 at 5.4 eV, 2.7 at 7.6 eV and 4.3 at 9.6 eV."]}, "run_times": {"this_property": ["HSE06 single point with band energies (36 atoms, 10 k-points, bands at 7 k-points): 23 s on 16 vCPUs (AMD EPYC).", "r²SCAN+rVV10 single point with independent-particle optics (36 atoms, 30 k-points, 225 bands, k·p interpolation between the k-points): 41 s on 16 vCPUs (AMD EPYC).", "r²SCAN+rVV10 single point with independent-particle optics (36 atoms, 30 k-points, 1 k-point for the optics, 62 empty bands): 48 s on 16 vCPUs (Intel Xeon).", "Together these used 30 vCPU-minutes."]}}